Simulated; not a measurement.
{"fragment": "SiHCl2", "formula": "SiHCl2", "covered_by": "(Cp)*, 3 in the cell, or 1.9 a nm²", "abbreviations": {"Cp": "cyclopentadienyl, C5H5"}, "face": "CoSi(100)", "about": "Part of a network of reactions for the thermal atomic layer deposition of CoSi on itself. The slab was cut from the crystal at rev-vdW-DF2's lattice (a = 4.419 Å), and is 7.5 Å thick, with its lowest 50% of atoms held and Co and Si outermost. In rev-vdW-DF2 it had the lowest surface energy, by only 1 to 3%, of 29 endings of 6 low-index faces that aren't polar, each in its smallest cell, at chemical potentials midway between those of the film's equilibria with its two neighbouring solids. In rev-vdW-DF2's tests of this slab with Cl, CO and an adatom, a finer k-mesh than the energies' moved an energy of adsorption by up to 0.008 eV (0.5%), a wider cell (where the site was the same) by 0.005 eV (0.3%), and more held layers by 0.01 eV (0.7%), where the percentages are of those energies' mean size. The clean slab has no moment in rev-vdW-DF2, but r²SCAN+rVV10 has a magnetic state that is 20 meV an atom lower, which isn't used.", "method": "Plane-wave PAW DFT in our DFT code. rev-vdW-DF2 made the structures and vibrations, from starts that learned potentials proposed, and r²SCAN+rVV10, optB88-vdW and RPBE are single points on those structures. optB88-vdW is close kin to rev-vdW-DF2, so their agreement shows little. RPBE has no dispersion, so it binds large fragments too weakly, to the slab and to each other. A star marks what is adsorbed. Energies are electronic, with no zero-point energy unless they say so. PET-MAD ran with D3 dispersion. The slab is Co64Si64, with its lowest 64 atoms held, in a cell of 1.56 nm² by 25 Å, with a dipole correction. Its k-mesh is 2×2 shifted for structures and 2×2 shifted for energies, which are extrapolated from a Gaussian smearing of 0.2 eV. Each energy had a search for lower electronic states. rev-vdW-DF2's also tested for a magnet, and the other methods have spin only where it found one. In a bond or a structure the slab's atoms are marked (s) and the layer's (l), and z is from the slab's highest atom under the layer alone. Atoms count as bonded within 1.22 times the sum of their covalent radii plus 0.1 Å, and hollows of different stacking aren't told apart. Wavenumbers are with the slab held still, so by the reduced mass the stretch of a bond to one of its atoms is too low, by up to about half where that atom is much the lighter. The layer is held still too, so the stretch of a heavy atom's bond to one of its light atoms can be several times too low. The layer's copies are spectators, and whatever the equation names is added to them. Every structure has that same count, which stay whole on the slab but are arranged anew, and its energy is taken against the layer alone, as its own search arranged it, which needn't be the lowest way. What is added can squeeze the spectators into the rest of a small cell, which can cost more than on a wide face at this coverage. Only a metal atom that is added, bare or in a complex, may bond to spectators, and not if one of its ligands is their like. Any other bond to one counts as another species, and so as another step. Whether such a layer would form, or last at a process's temperature, isn't tested here.", "the_layer_alone_in_rev-vdW-DF2": {"copies_by_their_bonds": {"C to 1 Co (×2); C to 1 Si": 3}}, "known_errors": ["Against 9 binding energies of H, O and small molecules on Ru, Rh and Ir, derived from measurements, the mean absolute error was 0.33 eV (29% of the mean size) in rev-vdW-DF2, 0.49 (43%) in r²SCAN+rVV10, 0.33 (29%) in optB88-vdW and 0.29 (25%) in RPBE. In rev-vdW-DF2, all of them were too strong. RPBE's error is mostly that of NH₃ and two alkanes, which it binds too weakly or not at all. In rev-vdW-DF2, 7 differences between them of over 0.2 eV (0.61 on average) were 25% off, and 100% had the right sign. So rev-vdW-DF2 missed our pass mark (0.2 eV and 25%, with differences under 50% off and 85% right in sign). Trends between faces are barely tested. No measured case had a halogen, a precursor or a large ligand, or was on Mo or a compound.", "That check is of clean faces. Among spectators only two values were checked, water's binding among O on Ru and CO's barrier to burning among O on Rh (with 0.44 of a layer, against the measured 0.5), and the mean absolute error was 0.18 eV (20% of the mean size) in rev-vdW-DF2, 0.33 (37%) in r²SCAN+rVV10, 0.18 (21%) in optB88-vdW and 0.27 (30%) in RPBE. These are too few for a pass.", "A lower arrangement may exist. A fragment that is no step's reactant has seldom had such a start.", "Of 161 random states and tops on covered faces, a search twice as long from another seed found one lower by over 0.1 eV for 29 (18%), by 1.12 eV at most, and only a higher one for 25. It found one for 1 of the 2 that had none.", "In 14 random cases with no spin in the narrower cells, VASP's r²SCAN+rVV10 gave the saddles' heights over their two ends within 0.008 eV of this program's on average (1.0% of their mean size), and 0.04 eV at worst."], "search": "The learned potential PET-MAD relaxed 72 starts, and then 32 changes to the lowest. Some were set aside, as it bonded to a spectator (8 starts); it broke up (2 starts). Another learned potential relaxed the lowest again. DFT relaxed 4 of the proposed structures.", "reaction": "2 HCl(g) + SiH4(g) → SiHCl2* + 2.5 H2(g)", "its_energy_eV": {"covered": {"rev-vdW-DF2": -3.21, "r²SCAN+rVV10": -3.48, "optB88-vdW": -3.15, "RPBE": -2.0, "range": "1.48 eV, 50% of their mean size (0.33 eV without RPBE)", "signs": "agree"}, "clean": {"rev-vdW-DF2": -3.11, "r²SCAN+rVV10": -3.41, "optB88-vdW": -2.99, "RPBE": -2.01}}, "rise_from_the_clean_face_eV": {"rev-vdW-DF2": -0.1, "r²SCAN+rVV10": -0.07, "optB88-vdW": -0.16, "RPBE": 0.01, "range": "0.17 eV, of values near zero (0.09 eV without RPBE)", "signs": "too near zero to tell"}, "in_rev-vdW-DF2": {"bonded": "Si to 2 Co and 2 Si; H to 1 Co", "bonded_on_the_clean_face": "Si to 2 Co and 3 Si; H to 1 Co; Cl to 1 Co", "bonds_to_the_slab_Å": {"Si2–Co(s)": [2.24, 2.28], "Si2–Si(s)": [2.66, 2.87], "H3–Co(s)": [1.59]}, "own_bonds_Å": {"Cl1–Si2": 2.14, "Si2–H3": 1.75, "Si2–Cl4": 2.13}, "bader_charge_e": -0.18, "bader_charges_e": {"Cl1": -0.72, "Si2": 1.68, "H3": -0.41, "Cl4": -0.73}, "work_function_eV": {"the_layer_alone": 4.33, "with_it": 4.54}, "wavenumbers_cm-1": "54 57 75 144 153 234 255 434 473 520 859 1646", "to_the_nearest_spectators_Å": ["Cl4–H(l) 3.01", "Si2–H(l) 3.32", "Cl4–H(l) 4.68"], "structure_Å": "Cl1 0.00 0.00 2.64; Si2 1.68 -0.21 1.33; H3 2.03 -1.92 1.55; Cl4 3.16 0.52 2.67; Co(s) 1.41 0.52 -0.81; Si(s) 3.57 -0.43 -0.82; Si(s) -0.26 -1.10 -0.26; Co(s) 1.98 -1.97 -0.03; H(l) 5.30 -1.58 2.40; H(l) 0.88 2.93 2.05; H(l) 5.28 4.68 2.41"}, "notes": ["Some of the clean face's values are from a cell of another width."], "run_times": ["a search for a fragment's layers with the learned potential PET-MAD (228 atoms): 5,561 s on 16 vCPUs (AMD EPYC).", "anneals by molecular dynamics, and relaxations with a learned potential, and not DFT (158 atoms): 165 s on one shared H100.", "relaxations with a learned potential, and not DFT, 2 runs (158 to 162 atoms): 2 s each on one shared H100.", "rev-vdW-DF2 relaxation of a slab in our DFT code, 8 runs (158 to 162 atoms): 186 to 933 s each on 16 vCPUs (AMD EPYC, Intel Xeon).", "rev-vdW-DF2 single point on a slab in our DFT code, with a search for lower electronic states, 4 runs (158 to 162 atoms): 77 to 3,069 s each on 16 vCPUs (AMD EPYC).", "a search for a fragment's poses with the learned potential PET-MAD (132 atoms): 675 s on 16 vCPUs (AMD EPYC).", "a search for a fragment's poses among spectators with the learned potential PET-MAD (162 atoms): 597 s on 16 vCPUs (AMD EPYC).", "r²SCAN+rVV10 single point on a slab in our DFT code, with a search for lower electronic states, 2 runs (158 to 162 atoms): 296 to 427 s each on 16 vCPUs (AMD EPYC, Intel Xeon).", "optB88-vdW single point on a slab in our DFT code, with a search for lower electronic states, 2 runs (158 to 162 atoms): 63 to 69 s each on 16 vCPUs (AMD EPYC).", "RPBE single point on a slab in our DFT code, with a search for lower electronic states, 2 runs (158 to 162 atoms): 49 to 130 s each on 16 vCPUs (AMD EPYC, Intel Xeon).", "rev-vdW-DF2 force constants of an adsorbate by finite differences in our DFT code (162 atoms): 680 s on 16 vCPUs (AMD EPYC)."]}